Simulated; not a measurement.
{"formula": "CuHgPO4", "space_group": "C2/m", "property": "refractive index and optical absorption", "method": {"name": "r²SCAN by independent particles, moved to HSE06's gap, without excitons, local fields, phonons or spin–orbit coupling", "program": "dft", "known_error": "We have no test on magnets, and in our tests on 54 other crystals with direct gaps over 1.2 eV, it missed the refractive index measured below the gap by 3% on average."}, "notes": ["The onsets share the error of HSE06's gap. In our tests on nine magnetic oxides of copper, HSE06's gap was always wider than the measured one, by 1.4 eV on average.", "The remaining notes are on the crystal's structure and ground state.", "r²SCAN binds monovalent Cu in oxides too weakly against divalent Cu and the metal, by about 0.1 eV for each Cu atom in our test against measurement. So it makes Cu₂O unstable against CuO and Cu, though the real one is stable.", "r²SCAN can choose the wrong magnetic order, or give one to a crystal that really has none."], "caution": "Some of these results are doubtful; see the notes after them.", "values": {"refractive_index_at_long_wavelengths": 1.92, "electronic_permittivity": 3.67, "refractive_index_at_589_nm": 1.97, "refractive_index_at_589_nm_by_polarisation": {"at 53° from a": 1.82, "at 3° from b": 2.01, "at 28° from c": 2.08}, "birefringence_at_long_wavelengths": 0.227, "birefringence_at_589_nm": 0.257, "abbe_number": 20, "onset_of_direct_absorption_at_1_per_μm_eV": 3.8, "onset_above_band_gap_eV": 0.02, "onset_of_direct_absorption_at_10_per_μm_eV": 3.87, "direct_absorption_at_589_nm_per_μm": 0, "efficiency_of_an_ideal_solar_cell_0.5_μm_thick_by_direct_absorption_percent": 0.2}, "structure": {"cell": {"a": 8.45, "b": 6.129, "c": 8.205, "beta": 114.79}, "sites": [["Cu", "4i", 0.1502, 0, 0.1711], ["Hg", "4i", 0.4438, 0, 0.6214], ["P", "4i", 0.2323, 0, 0.8429], ["O", "4i", 0.0336, 0, 0.7484], ["O", "4i", 0.2993, 0, 0.0478], ["O", "8j", 0.189, 0.3059, 0.2224]], "relaxed_in": "r²SCAN", "starting_structure": "a calculated one from the Alexandria database"}, "ground_state": {"method": "r²SCAN", "program": "dft", "energy_above_hull_meV_per_atom": 21, "magnetic_order": "antiferromagnetic"}, "notes_on_the_results": {"notes": ["Every transition is moved up by 2.15 eV, which makes the least direct gap 3.80 eV, as in HSE06. The band gap in HSE06 is 3.78 eV, and without phonons nothing is absorbed between the two.", "The transition across r²SCAN's least direct gap is weak: its Kane energy 2|p|²/m is 0.10 eV, as a mean over polarisations. No transition at that point up to 3.0 eV higher has a mean Kane energy of 1 eV. But absorption is strong just above that gap, so the transition across the least direct gap doesn't describe the edge.", "Some polarisation reaches 1 per μm at 3.80 eV, and at 3.93 eV all of them do, a spread of 0.13 eV. The first polarisation lies at 22° from b and the last at 7° from c, 83° apart.", "Up to 11 eV, the mean ε₂, smoothed by 0.1 eV, has peaks of 3.2 at 4.0 eV, 4.0 at 6.2 eV and 4.0 at 8.3 eV.", "The shift exceeds the gap that it corrects, so the strength of the absorption near the edge is uncertain. Where that absorption is strong, the index is uncertain too, even at long wavelengths. In a magnet one shift for all transitions is crude, and those within an ion's own shell, which colour many such crystals, are missing. Local fields, which are strong in a molecule or a molecular ion, would lower the index most along its bonds, and can halve the birefringence. If p, d or f levels of Hg form a band edge, spin–orbit coupling mixes them, which can brighten a weak or forbidden transition, though not one that parity forbids, and can shrink the spread between polarisations.", "The remaining notes are on the crystal's structure and ground state.", "Without a U, the gap in r²SCAN of a compound with moments on an open d shell can be several times too narrow."]}, "run_times": {"this_property": ["HSE06 single point with band energies (28 atoms, 24 k-points, bands at 6 k-points, spin-polarised): 51 s on 16 vCPUs (AMD EPYC).", "r²SCAN single point with independent-particle optics (28 atoms, 96 k-points, 219 bands, k·p interpolation between the k-points, spin-polarised): 68 s on 16 vCPUs (AMD EPYC).", "r²SCAN single point with independent-particle optics (28 atoms, 96 k-points, 1 k-point for the optics, 40 empty bands, spin-polarised): 95 s on 16 vCPUs (Intel Xeon).", "Together these used 57 vCPU-minutes."]}}